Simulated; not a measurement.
{"material": "amorphous C₇₅H₁₅B₁₀ at 2.943 g/cm³", "nominal_atomic_percent": {"B": 10.0, "C": 75.0, "H": 15.0}, "how_its_cells_were_made": "Learned potentials (NEPs) cooled 6 melts of about 112 atoms (starting temperature 4000 K) at 35 to 140 K/ps, at the stated density. Of several coolings of each, the amorphous one of lowest energy was annealed by the learned potential PET-MAD. The amorphous ones were 6 from NEP89. VASP, in r²SCAN+rVV10 without spin, then relaxed each glass's atoms at 0 K. Springs hindered gas molecules from forming while it was hot. The density is an input. So fast a quench leaves far more dangling bonds than a real film has, and the composition may really crystallise or unmix.", "cell": "Number 3 of 5. One cell's values scatter about the glass's.", "atoms_in_the_cell": {"B": 11, "C": 84, "H": 17}, "structure": {"method": "A learned potential's quench, last relaxed in r²SCAN+rVV10 by our DFT code.", "cubic_cell_side_angstrom": 8.645, "positions_angstrom": {"B": [[7.15, 5.4, 3.8], [5.61, 0.02, 4.83], [3.95, 3.86, 1.48], [5.12, 8.22, 2.53], [5.6, 1.51, 6.95], [0.39, 3.41, 2.48], [1.24, 2.03, 6.22], [0.14, 5.99, 1.4], [0.37, 2.71, 0.15], [3.08, 6.25, 7.72], [5.12, 2.99, 4.95]], "C": [[6.08, 0.23, 1.48], [6.63, 3.01, 2.41], [0.08, 4.95, 6.4], [1.05, 6.57, 7.8], [6.8, 1.5, 8.13], [2.48, 7.17, 2.29], [1.01, 6.8, 4.23], [8.42, 8.51, 2.99], [1.56, 3.41, 5.17], [7.2, 4.4, 2.57], [7.77, 0.71, 6.24], [0.77, 1.19, 0.37], [6.55, 5.07, 5.21], [6.38, 5.19, 7.71], [5.18, 3.83, 0.53], [3.19, 5.9, 4.66], [5.23, 4.5, 5.22], [2.09, 6.96, 6.65], [0.65, 7.41, 0.42], [4.81, 6.13, 2.25], [1.58, 0.77, 1.59], [6.38, 7.51, 0.79], [5.88, 2.74, 1.3], [1.86, 6.08, 5.4], [3.24, 3.43, 7.46], [3.95, 7.27, 2.67], [7.52, 4.24, 5.96], [6.52, 6.5, 5.69], [8.43, 7.7, 4.37], [8.51, 6.02, 7.16], [6.41, 1.03, 5.63], [1.87, 7.97, 1.18], [5.13, 7.63, 7.41], [0.02, 0.03, 8.61], [6.15, 1.45, 0.73], [5.33, 6.36, 0.86], [5.07, 6.91, 5.99], [6.12, 5.15, 0.49], [7.73, 2.69, 7.76], [4.31, 5.56, 5.6], [8.32, 2.12, 6.43], [4.34, 6.85, 8.45], [7.79, 2.97, 5.31], [7.49, 0.19, 7.73], [1.62, 1.85, 7.83], [0.83, 0.9, 2.94], [4.2, 4.81, 2.64], [3.59, 0.26, 6.12], [6.23, 8.13, 3.58], [6.59, 7.64, 7.91], [1.93, 0.54, 3.94], [7.44, 5.0, 1.21], [2.14, 7.71, 3.69], [1.47, 4.69, 6.02], [1.37, 0.62, 5.38], [3.51, 7.27, 4.14], [2.86, 1.53, 1.88], [3.78, 2.58, 4.06], [0.7, 5.84, 3.07], [1.5, 5.07, 1.13], [8.58, 4.58, 3.46], [7.12, 6.43, 7.18], [7.1, 7.02, 4.3], [2.21, 8.41, 6.43], [1.26, 3.59, 1.27], [4.51, 0.4, 7.28], [4.65, 3.5, 7.82], [2.62, 3.55, 4.03], [2.04, 5.66, 2.46], [2.69, 2.91, 1.2], [6.83, 3.83, 7.18], [2.57, 2.59, 8.4], [7.07, 0.46, 2.83], [4.32, 7.99, 5.18], [2.33, 4.63, 7.33], [3.19, 1.32, 3.42], [0.07, 2.17, 3.25], [5.51, 3.18, 6.79], [6.58, 2.24, 4.7], [3.0, 4.96, 3.49], [0.05, 0.05, 5.37], [1.89, 5.43, 8.41], [7.17, 1.92, 3.27], [0.26, 3.26, 4.38]], "H": [[2.08, 3.14, 3.2], [5.71, 6.17, 2.84], [7.24, 7.14, 1.3], [3.23, 2.97, 6.48], [4.03, 0.63, 3.42], [2.59, 8.16, 0.4], [5.39, 5.3, 7.31], [3.8, 5.22, 6.53], [3.89, 7.62, 0.4], [5.02, 4.37, 3.2], [7.88, 4.21, 0.62], [4.39, 2.83, 3.19], [1.95, 0.18, 7.38], [3.47, 1.23, 5.67], [3.96, 0.63, 8.19], [3.7, 1.07, 1.35], [8.56, 7.69, 2.3]]}}, "density": {"method": "It's an input.", "g_per_cm3": 2.94}, "pressure": {"method": "The static pressure at that density, in r²SCAN+rVV10 by our DFT code.", "known_error": "It was within 1.5 GPa of VASP's in 19 films. It depends on the quench, and isn't a prediction of a deposited film's stress.", "caution": "Some of these results are doubtful; see the notes after them.", "gpa": 18.9, "notes_on_the_results": {"caution": ["At this density the quenched network is strongly compressed, so the values below aren't those of a film that is free of stress."]}}, "thermal_conductivity": {"method": "Calculated by the harmonic theory of Allen and Feldman, in r²SCAN+rVV10 without spin, by our plane-wave PAW DFT code. That relaxed the cell's atoms again at its volume, to 0.003 eV/Å, and found its force constants by perturbation theory, at 500 eV and the k-point (¼, ¼, ¼). They were interpolated to 4×4×4 wavevectors. The long-ranged forces of the Born charges are left out in this cell, where the filled and empty levels at that k-point, which may be a defect's, lie within 0.5 eV, and the levels there are smeared by 0.05 eV. A mode's diffusivity sums its couplings to the others by the heat flux, and we gave that sum's delta function a Gaussian's standard deviation of 2.9 meV, which is four spacings of the lower half of the modes. The modes have Bose–Einstein statistics, and the structure is frozen at every temperature. Anharmonicity, the long free paths of sound waves, any electrons' heat and a film's interfaces are left out.", "known_error": "It failed its check, and can read far too low. For 17 films of silicon nitride, silicon and carbon at room temperature, it gave a median 0.7 of the measured value, and 0.4 to 1.0 for eight in ten. It told them apart no better than one constant does. Hydrogenated silicon came out at a third of the measured value, and a bulk diamond-like carbon at under a tenth. Three carbon films read 0.8 to 1.5 at room temperature, and 0.4 to 0.9 at 100 K.", "cautions": ["Some of these results are doubtful; see the notes after them."], "at_300_k_w_per_m_k": 1.99, "along_x_y_and_z_at_300_k_w_per_m_k": [2.02, 2.12, 1.83], "by_temperature_w_per_m_k": {"100 K": 0.432, "150 K": 0.841, "200 K": 1.26, "250 K": 1.65, "300 K": 1.99, "400 K": 2.5, "500 K": 2.85, "600 K": 3.08}, "notes_on_the_results": {"cautions": ["In this cell, halving or doubling the Gaussian changes the value at 300 K by 15%.", "In this cell, halving or doubling the Gaussian changes the value at 100 K by 45%."]}}, "notes_on_the_results": {"remarks": ["One melt gave no relaxation. The relaxation stalled."]}, "run_times": ["r²SCAN+rVV10 relaxation, perturbation theory and Allen–Feldman sums in our DFT code (112 atoms): 302 s on 16 vCPUs (AMD EPYC)."]}